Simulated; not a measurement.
{"formula": "Rb3KMg2Sn2", "space_group": "Pm", "property": "relaxed structure and formation energy", "method": {"name": "r²SCAN", "program": "dft", "known_error": "On alloys and other crystals with few anions or none in our tests, it missed measured formation enthalpies by 0.05 eV per atom and volumes by 1.5% on average. Its competing phases and elements may have used any of our builds. Put on one zero, their energies agreed within 0.13 meV per atom in nine of ten, but about one magnetic run in fifty ended in another state."}, "notes": ["A learned potential took the relaxation's first steps, and DFT finished it. No distortion of lower symmetry was looked for, except any that an order of spins or orbitals brings, so the crystal may be unstable against one.", "The values with spin–orbit coupling rest on a further run, with no atom moved. All the others leave it out.", "The hull is built from a list of measured and predicted phases of these elements, in the same method. Most of those were relaxed by a learned potential and then loosely by DFT, which in a few left the potential's cell as it was.", "A label such as Rb1 counts that element's sites, in the structure's order.", "The formation energy is relative to bcc Rb, bcc K, hcp Mg and grey Sn."], "caution": "Some of these results are doubtful; see the notes after them.", "values": {"formation_energy_eV_per_atom": -0.234, "energy_above_hull_meV_per_atom": 2, "cohesive_energy_eV_per_atom": 1.86, "band_gap_eV": 0.42, "gap_is_direct": false, "least_direct_gap_eV": 0.68, "density_g_per_cm3": 2.85, "volume_Å3_per_atom": 42.32, "magnetic_order": "none", "formation_energy_with_spin_orbit_eV_per_atom": -0.235, "band_gap_with_spin_orbit_eV": 0.42, "least_direct_gap_with_spin_orbit_eV": 0.69, "dimensions_of_bonding": 3, "is_polar": true, "nearest_neighbours_Å": {"Mg–Sn": 2.78, "K–Sn": 3.84, "Rb–K": 3.87, "Rb–Rb": 3.87}, "neighbours": {"Rb1": "5 Rb at 3.87 to 4.89 Å, 4 Sn (1 at 3.94, 1 at 3.95 and 2 at 4.02 Å), 2 K at 4.12 Å and 4 Mg (2 at 4.14 and 2 at 4.26 Å)", "Rb2": "5 Rb (3 at 3.87 to 4.11 and 2 at 4.77 to 4.89 Å), 4 Sn (1 at 3.88, 1 at 3.93 and 2 at 3.94 Å), 4 Mg (2 at 4.15 and 2 at 4.33 Å) and 2 K at 4.29 Å", "Rb3": "3 K (1 at 3.87, 1 at 4.76 and 1 at 4.89 Å), 4 Sn (2 at 3.96 and 2 at 4.00 Å), 4 Rb (2 at 4.11 and 2 at 4.32 Å) and 4 Mg (2 at 4.12 and 2 at 4.26 Å)", "K": "4 Sn (1 at 3.84, 2 at 3.94 and 1 at 3.98 Å), 7 Rb at 3.87 to 4.89 Å and 4 Mg (2 at 4.11 and 2 at 4.35 Å)", "Mg": "2 Sn at 2.78 and 2.79 Å (179° apart), 2 Mg at 3.32 Å, 1 K at 4.11 Å and 6 Rb at 4.12 to 4.33 Å", "Sn1 and Sn2": "2 Mg at 2.78 to 2.79 Å (73° apart), 6 Rb at 3.88 to 4.02 Å and 2 K at 3.84 to 3.98 Å"}, "lowest_mixture_of_other_formulas": [{"formula": "Rb2MgSn", "space_group": "Cmcm", "share_of_atoms": 0.75, "formation_energy_eV_per_atom": -0.233, "structure_is_from": "OQMD"}, {"formula": "K2MgSn", "space_group": "Cmcm", "share_of_atoms": 0.25, "formation_energy_eV_per_atom": -0.247, "structure_is_from": "OQMD"}], "energy_above_that_mixture_meV_per_atom": 2}, "structure": {"cell": {"a": 7.193, "b": 6.641, "c": 7.303, "beta": 103.91}, "sites": [["Rb", "1a", 0, 0, 0], ["Rb", "1a", 0.3428, 0, 0.6649], ["Rb", "1b", 0.0747, 0.5, 0.3894], ["K", "1b", 0.7307, 0.5, 0.724], ["Mg", "2c", 0.5388, 0.2499, 0.1974], ["Sn", "1a", 0.7861, 0, 0.4504], ["Sn", "1b", 0.2947, 0.5, 0.9413]], "relaxed_in": "r²SCAN", "before_relaxation": {"source": "a calculated one from the Open Quantum Materials Database", "space_group": "Pm", "cell": {"a": 7.263, "b": 6.683, "c": 7.287, "beta": 103.75}, "sites": [["Rb", "1a", 0, 0, 0], ["Rb", "1a", 0.343, 0, 0.6585], ["Rb", "1b", 0.0651, 0.5, 0.3813], ["K", "1b", 0.7222, 0.5, 0.7225], ["Mg", "2c", 0.5328, 0.2502, 0.191], ["Sn", "1a", 0.7841, 0, 0.443], ["Sn", "1b", 0.2823, 0.5, 0.9382]]}}, "notes_on_the_results": {"notes": ["With a gap as narrow as this crystal's, r²SCAN can put the wrong valley lowest, as it does in Ge.", "Another structure of this formula, one from our own calculations in space group Pm too but with its atoms arranged differently, lies 9 meV per atom above the crystal.", "No moments survive from a start with parallel spins.", "The band gap is indirect, from the zone-boundary point k = (0.5, 0, −0.5) to Γ. The least direct gap lies at Γ. Here k is in the reciprocal axes of the conventional cell.", "In r²SCAN, a gap as narrow as this crystal's is often half the real one, or less."]}, "run_times": {"relaxation_and_ground_state": ["The learned potential PET-MAD, first guess at the structure, which DFT may not use (8 atoms): 11 s on 4 vCPUs (AMD EPYC).", "r²SCAN single point, 2 runs (8 atoms): 24 s (36 k-points) and 51 s (30 k-points, spin-polarised) on 4 vCPUs (Intel Xeon).", "r²SCAN relaxation, 2 runs (8 atoms): 8 s (60 k-points, 6 steps) and 12 s (120 k-points, 2 steps) on 16 vCPUs (AMD EPYC).", "r²SCAN single point with band energies (8 atoms, 72 k-points, bands at 137 k-points): 39 s on 16 vCPUs (Intel Xeon).", "r²SCAN single point with band energies (8 atoms, 72 k-points, bands at 11 k-points): 43 s on 4 vCPUs (Intel Xeon).", "r²SCAN+SOC single point with band energies (8 atoms, 36 k-points, bands at 14 k-points): 20 s on 16 vCPUs (Intel Xeon).", "Together these used 30 vCPU-minutes."]}}